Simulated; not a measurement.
{"formula": "Sr2GdRuO6", "space_group": "I4/m", "property": "magnetic ordering temperature, exchange couplings and magnons", "method": {"name": "r²SCAN linear response, with a classical Monte Carlo", "program": "The DFT code and UppASD 6.0.2", "known_error": "On insulators it came within a fifth of the measured ordering temperature for 10 of 16 in our first test, but within a quarter for only 3 of 11 in a second, where it gave 0.5 to 5 times the measured one."}, "notes": ["These values belong to the calculated collinear order, which may well not be the real one, and another order would have others.", "The spins are turned slightly, with all the electrons free to relax, and the energy is mapped on E = −Σ J e·e over pairs of unit vectors, so a positive J favours parallel spins.", "The response is on a k-mesh of 64 points, with 212 empty bands and a smearing of 0.05 eV.", "The model leaves out anisotropy, which can hold a collinear order against a small gain.", "The Curie–Weiss temperature is much rougher than an ordering temperature, and can have the wrong sign where couplings compete.", "A coupling's neighbours are the number of such pairs that an atom of its first site has, on average.", "An element's sites are numbered as they come in the structure.", "The remaining notes are on the crystal's structure and ground state.", "A real form can lie above another if it is made at high pressure or temperature. DFT can also misrank two forms, as r²SCAN puts rutile above anatase, and hcp Co above bcc.", "r²SCAN can choose the wrong magnetic order, or give one to a crystal that really has none."], "caution": "Some of these results are doubtful; see the notes after them.", "values": {"neel_temperature_K": null, "mean_field_temperature_K": null, "curie_weiss_temperature_K": -122, "model_keeps_the_order": false, "magnon_bandwidth_meV": null, "mean_spins_with_what_they_induce_μB": {"Gd": 6.95, "Ru": 2.88}, "chief_couplings": [{"pair": "Gd–Ru", "distance_Å": 4.08, "neighbours": 4, "spins": "opposed", "J_meV": -5.63}, {"pair": "Gd–Ru", "distance_Å": 4.18, "neighbours": 2, "spins": "parallel", "J_meV": -5.55}, {"pair": "Ru–Ru", "distance_Å": 5.77, "neighbours": 4, "spins": "parallel", "J_meV": -5.23}, {"pair": "Ru–Ru", "distance_Å": 5.84, "neighbours": 8, "spins": "opposed", "J_meV": -4.34}]}, "structure": {"cell": {"a": 5.773, "c": 8.365}, "sites": [["Sr", "4d", 0, 0.5, 0.25], ["Gd", "2a", 0, 0, 0], ["Ru", "2b", 0, 0, 0.5], ["O", "4e", 0, 0, 0.2665], ["O", "8h", 0.2095, 0.3278, 0]], "relaxed_in": "r²SCAN", "starting_structure": "a calculated one from the Materials Project"}, "ground_state": {"method": "r²SCAN", "program": "dft", "energy_above_hull_meV_per_atom": 12, "magnetic_order": "antiferromagnetic"}, "notes_on_the_results": {"notes": ["In this calculation it is an insulator. The moment on O2 (0.11 μB) counts as induced, and not as a spin.", "All of one atom's couplings add up to: Gd +11.1, Ru +26.1 meV. In such a sum each counts as positive where it favours this order. The model fades them out between 7 and 14 Å, and each sum is of the faded ones, though the chief couplings are given whole. In the model, parallel spins lie 40 meV per spin above this order, with the structure held.", "Cooled in UppASD, the model ends in a spiral or canted state, 1.8 meV per spin below this order. That gain is 15.8% of the cooled state's energy. In that state the Gd–Ru pairs at 4.18 Å that are parallel in this order have a mean cosine of −0.90, and the Ru–Ru pairs at 5.77 Å that are parallel in this order have a mean cosine of −0.86.", "In a classical Monte Carlo (UppASD) the cooled state orders at 54 K, against 102 K in mean field. Since that state isn't the collinear order that was calculated, neither of its temperatures is given as a value. Couplings from small turns may not hold so far from the calculated order, so they suggest only that turning some spins would lower it.", "In our tests this response put near neighbours' couplings up to about 4 meV too far in favour of the order that it started from. With couplings as weak as these, that can decide whether the order is stable, and raise its temperature and its magnons' energies and speeds.", "With the same couplings, quantum spins that all had one S would have mean-field and Curie–Weiss temperatures (S + 1)/S times as large as these classical ones. But the model's moments differ in size, and if the real spins do too, no such factor holds.", "The remaining notes are on the crystal's structure and ground state.", "The crystal lies 12 meV per atom above another structure of this formula, one from the Materials Project in space group P2_1/c.", "Without a U, the gap in r²SCAN of a compound with moments on an open d shell can be several times too narrow.", "The ground state leaves out spin–orbit coupling, which is strong on Ru, and can change or remove the moments, and with them the order and any gap."]}, "run_times": {"this_property": ["r²SCAN single point (20 atoms, 64 k-points, spin-polarised, light settings): 16 s on 4 vCPUs (AMD EPYC).", "r²SCAN single point with exchange couplings (20 atoms, 64 k-points, spin-polarised): 3.4 min on 16 vCPUs (AMD EPYC).", "UppASD, classical Heisenberg Monte Carlo temperature scan with the model's ground state (4 spins and 340 couplings per cell, supercells of some thousands of spins): 78 s on 16 vCPUs (AMD EPYC).", "Together these used 77 vCPU-minutes."]}}